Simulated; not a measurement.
{"formula": "Na2AuInCl6", "space_group": "P1", "property": "Bader charges", "method": {"name": "r²SCAN+rVV10, with Bader's analysis of the density", "program": "our DFT code", "known_error": "In our tests on over 100 crystals, our DFT code's and VASP's mean charges of an element differed by 0.01 e in the median, and by about 0.3 e at most, in perchlorates, where our DFT code's match a calculation with all the electrons."}, "notes": ["Sites are numbered by element in the order of the structure's list, and are given only where an element's atoms differ by 0.05 e or more.", "A Bader charge is not an oxidation state: in a salt it's usually smaller, and in an alloy it also counts how the atoms share the space.", "Our own script averages the atoms' charges, and gives any maximum of the density on a bond between two like atoms of a non-metal or metalloid to those atoms.", "The values leave out spin–orbit coupling.", "The remaining notes are on the crystal's structure and ground state.", "In our tests on compounds of Rh, Ir, Pd, Pt or Au with oxygen or a halogen, the gap in r²SCAN+rVV10 was typically 30 to 50% narrower than HSE06's, which may itself be too wide.", "With spin–orbit coupling a gap in r²SCAN+rVV10 is usually too narrow, so it needn't be nearer the real one than the gap without."], "values": {"mean_charges_e": {"Na": 0.89, "Au": 0.36, "In": 1.73, "Cl": -0.64}, "charges_of_unlike_sites_e": {"Cl1": -0.69, "Cl2": -0.68, "Cl3": -0.69, "Cl4": -0.55, "Cl5": -0.7, "Cl6": -0.55}, "mean_basin_volumes_Å3": {"Na": 9.3, "Au": 28.9, "In": 13.9, "Cl": 31.3}}, "structure": {"cell": {"a": 6.781, "b": 6.819, "c": 7.129, "alpha": 62.49, "beta": 64.99, "gamma": 62.42}, "sites": [["Na", "1a", 0, 0, 0], ["Na", "1a", 0.4334, 0.4871, 0.5764], ["Au", "1a", 0.2255, 0.1292, 0.2376], ["In", "1a", 0.6543, 0.6795, 0.9495], ["Cl", "1a", 0.0206, 0.7637, 0.763], ["Cl", "1a", 0.2999, 0.5835, 0.2138], ["Cl", "1a", 0.4186, 0.0441, 0.7255], ["Cl", "1a", 0.5994, 0.8823, 0.2282], ["Cl", "1a", 0.7608, 0.4209, 0.7444], ["Cl", "1a", 0.8403, 0.2988, 0.2575]], "relaxed_in": "r²SCAN+rVV10", "starting_structure": "a calculated one from the Alexandria database"}, "ground_state": {"method": "r²SCAN+rVV10", "program": "our DFT code", "energy_above_hull_meV_per_atom": 53, "magnetic_order": "none"}, "run_times": {"this_property": ["Our DFT code, r²SCAN+rVV10 single point with Bader charges (10 atoms, 180 k-points): 17 s on 16 vCPUs (Intel Xeon)."]}}